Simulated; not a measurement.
{"material": "amorphous SiO₂/largely crystalline HfO₂ with an oxide layer of 75% Ga and 25% Ba", "family": "dipole layers between amorphous silica and largely crystalline hafnia", "design": {"dopant": "Ga", "codopant": "Ba", "share": 25}, "added_cations_1e14_per_cm2": {"Ba": 1.81, "Ga": 5.44}, "method": "Learned potentials made this structure. NEP89 quenched the two films, and PET-MAD relaxed them, and then, with every mass set to 25 u, melted the middle of the stack at 5000 K, held it at 3200 K for 4.5 ps, cooled it to 1400 K in 9 ps and then to 100 K, and relaxed it. r²SCAN at 500 eV (PAW, Γ point, dipole correction) then relaxed it for up to 12 steps, towards 0.12 eV/Å. Atoms tagged 0 stayed where the potentials put them, and those tagged 2 moved as one body. The undoped stacks' and crystalline oxides' values were calculated beforehand in the DFT code, with the same PAW files. A threshold shift is the vacuum step of a blank, which is the same stack with a layer of HfO₂, less this stack's.", "check_against_measurements": "This method missed its check: for six elements, differences between mean shifts were 0.32 V off, where 0.25 was allowed and predicting no change gives 0.44. That supports a large change's direction, and not its size. The other quantities are unchecked. No measured shift was compared for Ba. No measured shift was compared for Ga.", "limits": "There is no silicon channel, gate metal or fixed charge, and the layer was put at the interface by hand. The potentials have no explicit long-range electrostatics. PET-MAD's energies favour large dipoles more than r²SCAN's do, so it probably exaggerates differences between layers. The slab's free faces can set its gap. The melt's height is fixed by an assumed volume for each oxide, which the added thickness mostly repeats.", "note": "This is one small glass. Its step scatters from glass to glass by 0.6 to 1.2 V, depending on the layer, so only the mean of many is a prediction. A state's shares are as the DFT code divides it among the atoms, and another division would give other shares.", "zero_of_the_shifts": "The blank only adds HfO₂ to HfO₂, which should shift nothing, yet its vacuum step lies 0.26 ± 0.05 V from that of the stack with no layer, for an unknown cause. So the zero of these shifts is unsure by about that much, and those from the blank were mostly more negative than the measured ones.", "threshold_shift_of_all_cells_V": {"mean": -0.39, "standard_error": 0.079, "cells": 128, "mean_from_the_stack_with_no_layer": -0.126}, "r2SCAN": {"vacuum_step_hafnia_less_silica_eV": -3.478, "slab_gap_eV": 2.669, "highest_filled_state_shares": {"O": 0.95, "Si": 0.04, "Hf": 0.0, "Ba": 0.0, "Ga": 0.01}, "lowest_empty_state_shares": {"O": 0.4, "Si": 0.0, "Hf": 0.58, "Ba": 0.0, "Ga": 0.01}, "threshold_shift_V": 2.05, "largest_force_left_eV_per_angstrom": 0.086, "dopants": {"Ba": {"effective_coordination_number": 4.15, "oxygen_bond_angstrom": 2.616, "share_of_its_oxygens_on_Si": 0.5, "share_of_its_oxygens_on_Hf": 0.4}, "Ga": {"effective_coordination_number": 3.9, "oxygen_bond_angstrom": 1.854, "share_of_its_oxygens_on_Si": 0.48, "share_of_its_oxygens_on_Hf": 0.48}}, "Si_O_Si_bridges": 37, "oxygens_on_one_Si": 22, "O_O_bonds": 0}, "structure_from_the_learned_potentials": {"cell_angstrom": [10.5, 10.5, 29.0], "elements": "O Si Si Si O O O Si O O O Si Si O Si O Si Si Si O Si O O Si O O O Si Si O O O O O Si O O Si O O Si O O O O Si O O Si O O O O Si O Si O O O Si Si O O Si O O O O O O O O O O O O O O O Hf O O O Hf O O O Hf O O Hf O Hf O O O O Hf O O O Hf O O Hf O O Hf Hf Hf O O O Hf O Hf O O O O O Hf Hf Hf Hf O O O Hf Hf O O Hf O O O Hf Hf Hf O Hf O O O O O Ba O Ga O O O Ga O Ga Ba O Ga Ga O O O Ga", "tags": "0011110000011011100100011010011000111010011111001101010011111000110111101221211111121212122121112112222112212112212122121212211112221222112122211111111111111111111", "positions_angstrom": [[3.377, 3.662, 5.974], [4.443, 4.417, 6.957], [6.952, 6.33, 9.148], [3.529, 3.182, 12.316], [5.706, 9.667, 13.277], [9.608, 7.549, 12.068], [4.053, 10.207, 8.422], [3.452, 9.07, 7.419], [10.32, 10.194, 5.787], [0.429, 7.787, 7.07], [9.6, 4.135, 7.285], [3.334, 1.369, 16.041], [4.938, 10.1, 9.855], [0.727, 4.237, 5.33], [10.33, 2.902, 16.839], [4.626, 2.369, 13.152], [0.427, 6.968, 11.34], [1.226, 7.245, 8.419], [0.24, 4.218, 8.404], [0.009, 9.987, 16.952], [5.361, 7.169, 6.902], [0.87, 9.965, 8.242], [9.397, 2.346, 5.296], [5.47, 8.309, 12.339], [0.697, 1.109, 10.251], [4.699, 8.564, 6.515], [7.256, 1.398, 11.282], [9.644, 3.925, 5.698], [10.428, 0.563, 8.917], [1.693, 7.344, 12.371], [8.996, 0.107, 9.459], [4.219, 6.012, 6.835], [7.773, 5.666, 7.929], [6.551, 6.678, 5.91], [0.78, 1.657, 11.796], [4.443, 3.593, 11.023], [10.026, 3.713, 9.724], [0.819, 9.331, 6.742], [0.007, 4.469, 17.245], [2.749, 7.837, 8.257], [1.814, 3.294, 6.176], [7.936, 9.432, 11.421], [2.23, 2.342, 11.948], [4.457, 7.224, 12.946], [0.452, 5.365, 11.389], [6.66, 6.988, 16.305], [6.019, 4.172, 6.565], [0.948, 5.666, 8.515], [7.672, 0.148, 10.363], [4.527, 0.691, 10.944], [9.992, 1.498, 7.664], [0.532, 0.557, 12.983], [1.41, 1.772, 5.766], [4.468, 4.72, 9.885], [2.364, 9.515, 6.291], [7.235, 5.285, 6.42], [3.399, 9.398, 17.817], [0.477, 6.246, 15.041], [0.691, 7.69, 9.917], [9.803, 4.175, 11.281], [8.13, 7.849, 11.488], [4.112, 3.984, 8.482], [5.928, 7.349, 8.43], [10.37, 1.303, 6.082], [6.021, 5.258, 9.931], [10.208, 2.836, 12.1], [1.483, 3.366, 7.774], [5.016, 8.702, 10.811], [6.471, 10.274, 9.334], [8.007, 7.124, 10.05], [5.765, 8.348, 15.999], [8.346, 4.826, 5.303], [8.401, 4.719, 11.723], [3.376, 5.338, 21.886], [10.374, 0.087, 21.883], [6.715, 0.352, 17.42], [6.874, 7.865, 21.696], [3.284, 2.782, 15.449], [0.97, 2.146, 17.778], [5.232, 5.348, 18.2], [5.12, 6.523, 20.008], [8.418, 1.515, 20.062], [1.747, 1.317, 20.037], [10.375, 3.864, 23.272], [1.665, 9.088, 19.489], [8.623, 2.57, 23.643], [4.659, 0.408, 15.975], [1.625, 1.201, 22.166], [5.243, 9.069, 19.498], [5.124, 7.823, 23.651], [3.376, 3.863, 23.269], [6.814, 6.862, 17.951], [5.126, 1.2, 22.166], [5.739, 5.64, 16.146], [1.288, 3.874, 19.716], [3.434, 5.881, 10.319], [3.373, 2.612, 21.682], [10.224, 8.439, 19.58], [4.861, 1.471, 19.922], [1.629, 5.01, 23.703], [3.375, 0.085, 21.88], [8.625, 6.456, 22.183], [1.624, 2.57, 23.636], [2.85, 7.797, 15.093], [0.018, 5.36, 19.104], [8.625, 10.267, 23.7], [10.376, 5.34, 21.89], [6.918, 7.868, 19.639], [10.374, 9.12, 23.278], [1.571, 0.119, 18.041], [2.009, 0.412, 15.86], [5.125, 2.569, 23.638], [10.367, 2.616, 21.685], [6.513, 10.484, 15.082], [5.125, 5.009, 23.701], [10.352, 2.25, 19.61], [10.366, 7.867, 21.697], [8.622, 7.824, 23.658], [6.323, 3.915, 18.903], [6.874, 2.613, 21.683], [10.296, 7.227, 17.912], [8.624, 1.203, 22.168], [4.997, 0.236, 18.344], [5.127, 6.452, 22.179], [6.876, 3.862, 23.271], [1.498, 6.627, 19.991], [6.759, 1.488, 14.018], [10.463, 8.752, 14.754], [3.327, 7.893, 19.463], [3.375, 9.118, 23.275], [6.877, 5.338, 21.888], [1.626, 10.266, 23.697], [8.716, 0.24, 17.683], [5.124, 10.265, 23.698], [1.622, 7.824, 23.65], [8.627, 5.011, 23.704], [0.063, 0.296, 14.895], [3.118, 2.784, 19.523], [6.875, 9.118, 23.277], [6.877, 7.4, 12.423], [1.625, 6.453, 22.18], [6.876, 0.085, 21.883], [3.373, 7.863, 21.694], [8.809, 6.795, 20.071], [3.753, 6.904, 17.754], [8.098, 7.112, 15.653], [6.613, 4.302, 13.217], [9.052, 2.267, 17.692], [9.88, 7.325, 16.005], [8.521, 0.014, 15.604], [9.143, 4.038, 19.735], [10.257, 0.134, 19.188], [7.506, 3.132, 19.914], [3.184, 4.635, 13.038], [3.924, 8.264, 16.379], [2.6, 5.051, 15.718], [3.364, 1.458, 17.817], [1.306, 7.657, 14.173], [5.725, 1.108, 12.33], [10.372, 2.322, 15.371], [3.631, 4.222, 18.298], [8.301, 9.137, 18.985], [3.236, 6.225, 12.081]]}, "structure_after_r2SCAN": {"cell_angstrom": [10.5, 10.5, 29.0], "elements": "O Si Si Si O O O Si O O O Si Si O Si O Si Si Si O Si O O Si O O O Si Si O O O O O Si O O Si O O Si O O O O Si O O Si O O O O Si O Si O O O Si Si O O Si O O O O O O O O O O O O O O O Hf O O O Hf O O O Hf O O Hf O Hf O O O O Hf O O O Hf O O Hf O O Hf Hf Hf O O O Hf O Hf O O O O O Hf Hf Hf Hf O O O Hf Hf O O Hf O O O Hf Hf Hf O Hf O O O O O Ba O Ga O O O Ga O Ga Ba O Ga Ga O O O Ga", "tags": "0011110000011011100100011010011000111010011111001101010011111000110111101221211111121212122121112112222112212112212122121212211112221222112122211111111111111111111", "positions_angstrom": [[3.377, 3.662, 5.974], [4.443, 4.417, 6.957], [6.948, 6.326, 9.139], [3.508, 3.191, 12.301], [5.66, 9.662, 13.216], [9.59, 7.522, 12.051], [4.053, 10.207, 8.422], [3.452, 9.07, 7.419], [10.32, 10.194, 5.787], [0.429, 7.787, 7.07], [9.6, 4.135, 7.285], [3.139, 1.303, 15.882], [4.927, 10.09, 9.836], [0.727, 4.237, 5.33], [10.113, 2.825, 16.678], [4.63, 2.394, 13.124], [0.395, 6.951, 11.284], [1.226, 7.245, 8.419], [0.24, 4.218, 8.404], [-0.154, 9.868, 16.854], [5.361, 7.169, 6.902], [0.87, 9.965, 8.242], [9.397, 2.346, 5.296], [5.432, 8.296, 12.295], [0.707, 1.127, 10.237], [4.699, 8.564, 6.515], [7.259, 1.407, 11.281], [9.644, 3.925, 5.698], [10.428, 0.563, 8.917], [1.664, 7.343, 12.299], [9.004, 0.105, 9.48], [4.219, 6.012, 6.835], [7.773, 5.666, 7.929], [6.551, 6.678, 5.91], [0.773, 1.648, 11.776], [4.414, 3.597, 11.007], [10.03, 3.691, 9.72], [0.819, 9.331, 6.742], [-0.234, 4.391, 17.091], [2.749, 7.837, 8.257], [1.814, 3.294, 6.176], [7.946, 9.439, 11.441], [2.23, 2.296, 11.99], [4.412, 7.245, 12.952], [0.454, 5.352, 11.371], [6.446, 6.899, 16.147], [6.019, 4.172, 6.565], [0.948, 5.666, 8.515], [7.679, 0.146, 10.367], [4.507, 0.684, 10.922], [9.992, 1.498, 7.664], [0.476, 0.502, 12.914], [1.41, 1.772, 5.766], [4.47, 4.73, 9.87], [2.364, 9.515, 6.291], [7.235, 5.285, 6.42], [3.219, 9.348, 17.672], [0.259, 6.15, 14.85], [0.64, 7.706, 9.888], [9.806, 4.162, 11.261], [8.112, 7.848, 11.474], [4.112, 3.984, 8.482], [5.928, 7.349, 8.43], [10.37, 1.303, 6.082], [6.024, 5.26, 9.945], [10.226, 2.841, 12.106], [1.483, 3.366, 7.774], [4.976, 8.685, 10.779], [6.472, 10.261, 9.357], [8.001, 7.136, 10.037], [5.585, 8.283, 15.893], [8.346, 4.826, 5.303], [8.411, 4.721, 11.691], [3.161, 5.295, 21.715], [10.16, 0.044, 21.712], [6.537, 0.323, 17.3], [6.659, 7.822, 21.524], [3.048, 2.697, 15.253], [0.771, 2.089, 17.617], [5.011, 5.281, 18.035], [4.918, 6.464, 19.847], [8.198, 1.446, 19.903], [1.546, 1.272, 19.876], [10.16, 3.821, 23.1], [1.483, 9.033, 19.339], [8.409, 2.527, 23.472], [4.474, 0.355, 15.853], [1.41, 1.157, 21.994], [5.067, 9.022, 19.333], [4.909, 7.779, 23.48], [3.161, 3.819, 23.097], [6.621, 6.773, 17.795], [4.912, 1.156, 21.994], [5.51, 5.564, 16.001], [1.068, 3.817, 19.548], [3.444, 5.9, 10.297], [3.159, 2.568, 21.511], [10.054, 8.357, 19.379], [4.656, 1.419, 19.768], [1.414, 4.967, 23.531], [3.16, 0.041, 21.708], [8.41, 6.413, 22.012], [1.409, 2.527, 23.465], [2.603, 7.717, 15.03], [-0.213, 5.289, 18.94], [8.41, 10.224, 23.528], [10.161, 5.297, 21.719], [6.727, 7.801, 19.461], [10.159, 9.076, 23.107], [1.386, 0.062, 17.902], [1.82, 0.335, 15.736], [4.91, 2.526, 23.466], [10.153, 2.572, 21.513], [6.376, 10.483, 14.982], [4.911, 4.966, 23.53], [10.141, 2.193, 19.435], [10.151, 7.823, 21.525], [8.407, 7.78, 23.486], [6.078, 3.836, 18.743], [6.659, 2.57, 21.512], [10.091, 7.131, 17.732], [8.41, 1.16, 21.997], [4.809, 0.193, 18.178], [4.912, 6.408, 22.008], [6.662, 3.819, 23.1], [1.252, 6.588, 19.827], [6.726, 1.509, 14.007], [10.256, 8.668, 14.632], [3.151, 7.853, 19.288], [3.16, 9.075, 23.103], [6.662, 5.295, 21.716], [1.411, 10.222, 23.525], [8.532, 0.157, 17.55], [4.909, 10.222, 23.526], [1.407, 7.78, 23.478], [8.412, 4.968, 23.532], [-0.106, 0.201, 14.766], [2.912, 2.731, 19.345], [6.66, 9.074, 23.106], [6.84, 7.4, 12.388], [1.41, 6.409, 22.008], [6.661, 0.042, 21.712], [3.158, 7.82, 21.523], [8.595, 6.731, 19.911], [3.558, 6.853, 17.613], [7.886, 6.953, 15.489], [6.636, 4.28, 13.17], [8.855, 2.188, 17.557], [9.665, 7.224, 15.82], [8.361, -0.112, 15.513], [8.908, 3.974, 19.575], [10.064, 0.089, 19.054], [7.285, 3.054, 19.724], [3.136, 4.645, 13.002], [3.749, 8.216, 16.224], [2.374, 4.97, 15.572], [3.168, 1.424, 17.655], [1.108, 7.589, 14.04], [5.698, 1.139, 12.264], [10.128, 2.22, 15.225], [3.393, 4.187, 18.141], [8.116, 9.058, 18.83], [3.221, 6.239, 12.045]]}, "run_times": ["melt and quench of 2 cells with the learned potential PET-MAD, 64 runs (163 atoms): 2,168 to 7,586 s each on 4 vCPUs (AMD EPYC, Intel Xeon).", "r²SCAN relaxation, 128 runs (163 atoms): 116 to 710 s each on 16 vCPUs (AMD EPYC, Intel Xeon).", "HSE06 single point, 4 runs (163 atoms): 454 to 679 s each on 16 vCPUs (AMD EPYC)."]}